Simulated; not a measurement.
{"series": "Single impacts of Ar on fluorinated monoclinic HfO₂(-111), with 18.3 F per nm², at 30° from the normal, aimed at point 1 of an evenly scattered sequence", "what_changes": "the impact's energy", "about": "These values are gathered from the members' own records, and the series may have further members that aren't given here. A pair of members is compared in the methods that have both. The methods disagree on it if two put it in opposite orders, each by more than any stated margin, and it's otherwise too close to tell if one is within that margin. Signs are counted likewise. A percentage is null where the mean size is within the margin. Agreement between methods doesn't show that they're right.", "quantities": [{"quantity": "the share of its energy that the projectile takes away, in %", "methods_and_checks": ["Each value is from one trajectory of a neutral atom into a slab at rest, by Born–Oppenheimer dynamics in VASP in the functional that is named. It hasn't been checked against measurements. The periodic cells are small, which can change what leaves and the damage. Such cells were tested against much larger ones with Ar, on a learned potential. Where either cell lost an atom off its top, both lost as many in about 70%. The counts of broken bonds differed by 28% of their mean. Bonds are judged by distance."], "members": [{"member": "25 eV", "note": "In r²SCAN: The Ar is reflected, and keeps 2.78 eV (11.1% of its energy). Nothing else leaves within 252 fs. Once relaxed, atoms of the slab that have moved by over 1 Å: 2 F (the deepest began 1.0 Å above the host's top), of which 1 took a like atom's place. The furthest move is 2.32 Å. Bonds between its remaining atoms that are broken: 2 Hf–F. New ones: 3 Hf–F and 1 Hf–O (2.15 to 2.86 Å).", "r²SCAN": 11.1}, {"member": "50 eV", "note": "In r²SCAN: The Ar is reflected, and keeps 3.53 eV (7.1% of its energy). Knocked off the top: F. Once relaxed, atoms of the slab that have moved by over 1 Å: 7 F (the deepest began 0.7 Å beneath the host's top), of which 6 took a like atom's place. The furthest move is 4.35 Å. Bonds between its remaining atoms that are broken: 9 Hf–F. New ones: 6 Hf–F (2.02 to 2.38 Å). Its own record lists a doubt.", "r²SCAN": 7.1}]}, {"quantity": "the projectile's greatest depth beneath the host's highest atom, in Å", "methods_and_checks": ["Each value is from one trajectory of a neutral atom into a slab at rest, by Born–Oppenheimer dynamics in VASP in the functional that is named. It hasn't been checked against measurements."], "members": [{"member": "25 eV", "r²SCAN": -1.04}, {"member": "50 eV", "note": "Its own record lists a doubt.", "r²SCAN": -0.59}]}, {"quantity": "the greatest kinetic energy of any of the slab's atoms, in eV", "methods_and_checks": ["Each value is from one trajectory of a neutral atom into a slab at rest, by Born–Oppenheimer dynamics in VASP in the functional that is named. It hasn't been checked against measurements."], "members": [{"member": "25 eV", "r²SCAN": 6.85}, {"member": "50 eV", "note": "Its own record lists a doubt.", "r²SCAN": 10.27}]}, {"quantity": "the potential energy at the step with the greatest force on the projectile, in eV", "methods_and_checks": ["Single points in VASP on structures from one r²SCAN trajectory for each member, counted from the slab at rest and the projectile far away. All the methods share those structures, and what an impact leaves is partly chance, so their agreement doesn't make a jump between members a trend. No such energy has been checked against a measurement."], "members": [{"member": "25 eV", "r²SCAN": 9.79, "r²SCAN+rVV10": 9.56, "PBEsol": 9.23, "RPBE": 10.85}, {"member": "50 eV", "note": "Its own record lists a doubt.", "r²SCAN": 16.98, "r²SCAN+rVV10": 16.76, "PBEsol": 16.16, "RPBE": 18.04}], "agreement": {"margin": 0.2, "all methods": {"on_each_member's_sign": {"agree": 2, "disagree": 0}, "on_each_pair's_order": {"agree": 1, "disagree": 0}}, "r²SCAN+rVV10 against r²SCAN": {"on_each_member's_sign": {"agree": 2, "disagree": 0}, "on_each_pair's_order": {"agree": 1, "disagree": 0}, "mean_difference": -0.225, "mean_absolute_difference_as_percent_of_the_mean_size": 1.7, "mean_absolute_difference_in_changes_between_members_as_percent_of_their_mean_size": 0.1}, "PBEsol against r²SCAN": {"on_each_member's_sign": {"agree": 2, "disagree": 0}, "on_each_pair's_order": {"agree": 1, "disagree": 0}, "mean_difference": -0.69, "mean_absolute_difference_as_percent_of_the_mean_size": 5.2, "mean_absolute_difference_in_changes_between_members_as_percent_of_their_mean_size": 3.6}, "RPBE against r²SCAN": {"on_each_member's_sign": {"agree": 2, "disagree": 0}, "on_each_pair's_order": {"agree": 1, "disagree": 0}, "mean_difference": 1.06, "mean_absolute_difference_as_percent_of_the_mean_size": 7.9, "mean_absolute_difference_in_changes_between_members_as_percent_of_their_mean_size": 0.0}}}, {"quantity": "the lasting energy of the relaxed slab and of all that left it, in eV", "methods_and_checks": ["Single points in VASP on structures from one r²SCAN trajectory for each member, counted from the slab at rest and the projectile far away. All the methods share those structures, and what an impact leaves is partly chance, so their agreement doesn't make a jump between members a trend. No such energy has been checked against a measurement. The periodic cells are small, which can change what leaves and the damage. Such cells were tested against much larger ones with Ar, on a learned potential. Where either cell lost an atom off its top, both lost as many in about 70%. The counts of broken bonds differed by 28% of their mean. Bonds are judged by distance."], "members": [{"member": "25 eV", "r²SCAN": 1.01, "r²SCAN+rVV10": 0.97, "PBEsol": 0.95, "RPBE": 1.26}, {"member": "50 eV", "note": "Its own record lists a doubt.", "r²SCAN": 6.79, "r²SCAN+rVV10": 6.93, "PBEsol": 6.88, "RPBE": 6.1}], "agreement": {"margin": 0.3, "all methods": {"on_each_member's_sign": {"agree": 2, "disagree": 0}, "on_each_pair's_order": {"agree": 1, "disagree": 0}}, "r²SCAN+rVV10 against r²SCAN": {"on_each_member's_sign": {"agree": 2, "disagree": 0}, "on_each_pair's_order": {"agree": 1, "disagree": 0}, "mean_difference": 0.05, "mean_absolute_difference_as_percent_of_the_mean_size": 2.3, "mean_absolute_difference_in_changes_between_members_as_percent_of_their_mean_size": 3.1}, "PBEsol against r²SCAN": {"on_each_member's_sign": {"agree": 2, "disagree": 0}, "on_each_pair's_order": {"agree": 1, "disagree": 0}, "mean_difference": 0.015, "mean_absolute_difference_as_percent_of_the_mean_size": 1.9, "mean_absolute_difference_in_changes_between_members_as_percent_of_their_mean_size": 2.6}, "RPBE against r²SCAN": {"on_each_member's_sign": {"agree": 2, "disagree": 0}, "on_each_pair's_order": {"agree": 1, "disagree": 0}, "mean_difference": -0.22, "mean_absolute_difference_as_percent_of_the_mean_size": 12.1, "mean_absolute_difference_in_changes_between_members_as_percent_of_their_mean_size": 16.3}}}]}